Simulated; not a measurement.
{"formula": "Pb(OH)I", "space_group": "Pnma", "property": "Seebeck coefficient against doping and temperature", "of": {"carriers": "electrons"}, "method": {"name": "Boltzmann equation at a constant relaxation time, on HSE06's bands with spin–orbit coupling, as our own script fitted them to its levels and r²SCAN's", "program": "The DFT code and BoltzTraP2 26.3.1", "known_error": "In our only tests with gaps over 1 eV in r²SCAN, on three oxides and TiCoSb, whose gaps reach 2.2 eV, it fell short of all 14 measured coefficients, typically by a third. Our checks add no k-points between the lines that a note describes, so a value can occasionally be off by several times what they show, above all where many bands cross near an edge, as in a supercell."}, "notes": ["Each mass is that of one parabolic band with as many electrons and the same conductivity or Seebeck coefficient.", "The values without an axis are for grains of all orientations side by side.", "While one sign of carrier conducts, the coefficient depends on how the relaxation time changes with energy, and not on its length. The second set of values has scattering in proportion to the density of states, which in doped crystals missed measurements by more, nearly always falling short, and sometimes had the wrong sign.", "The highest power factor is sought among the dopings of 10¹⁷ to 10²¹ per cm³ that give the coefficient the carriers' own sign, and leave the Fermi level within 0.5 eV of the gap.", "Doping only moves the Fermi level in the static crystal's bands, which is crude at 10²¹ per cm³. Phonon drag and polarons are left out, and whether the crystal can be so doped or so heated isn't calculated.", "The remaining notes are on the crystal's structure and ground state.", "The gap in r²SCAN is typically 20 to 30% too narrow, by our tests.", "With spin–orbit coupling a gap in r²SCAN is usually too narrow, so it needn't be nearer the real one than the gap without."], "values": {"net_doping_per_cm3": [1e+18, 1e+19, 1e+20, 1e+21], "seebeck_coefficient_microvolt_per_K": {"300 K": [-583, -386, -202, -63], "600 K": [-679, -481, -286, -108], "900 K": [-724, -525, -328, -138]}, "seebeck_coefficient_with_scattering_by_density_of_states_microvolt_per_K": {"300 K": [-511, -314, -134, -16], "600 K": [-610, -412, -219, -57], "900 K": [-667, -469, -273, -95]}, "seebeck_coefficient_by_axis_microvolt_per_K": {"a": {"300 K": [-574, -377, -194, -41], "600 K": [-667, -469, -274, -101], "900 K": [-720, -521, -325, -142]}, "b": {"300 K": [-594, -398, -213, -67], "600 K": [-685, -487, -291, -106], "900 K": [-724, -526, -328, -134]}, "c": {"300 K": [-576, -379, -194, -67], "600 K": [-677, -479, -284, -113], "900 K": [-725, -526, -330, -141]}}, "conductivity_over_relaxation_time_1e18_per_ohm_m_s": {"300 K": [0.039, 0.39, 3.8, 28], "600 K": [0.03, 0.3, 2.9, 23], "900 K": [0.023, 0.23, 2.3, 19]}, "conductivity_over_relaxation_time_by_axis_1e18_per_ohm_m_s": {"a": {"300 K": [0.022, 0.22, 2.1, 13], "600 K": [0.016, 0.15, 1.5, 10], "900 K": [0.011, 0.11, 1.1, 8.8]}, "b": {"300 K": [0.048, 0.48, 4.8, 40], "600 K": [0.04, 0.4, 3.9, 32], "900 K": [0.031, 0.31, 3.1, 25]}, "c": {"300 K": [0.048, 0.48, 4.5, 31], "600 K": [0.035, 0.35, 3.4, 26], "900 K": [0.027, 0.27, 2.6, 22]}}, "fermi_level_above_the_conduction_band_bottom_eV": {"300 K": [-0.11, -0.05, 0.02, 0.14], "600 K": [-0.28, -0.16, -0.04, 0.12], "900 K": [-0.49, -0.31, -0.12, 0.08]}, "conductivity_mass_in_electron_masses": {"300 K": [0.71, 0.72, 0.75, 1.0], "600 K": [0.93, 0.93, 0.96, 1.2], "900 K": [1.2, 1.2, 1.2, 1.5]}, "seebeck_mass_in_electron_masses": {"300 K": [2.0, 2.0, 2.1, 2.1], "600 K": [2.1, 2.1, 2.1, 2.0], "900 K": [2.0, 2.0, 2.0, 1.8]}, "highest_power_factor_over_relaxation_time_1e10_W_per_m_K2_s": {"300 K": 17, "600 K": 33, "900 K": 39}, "doping_at_that_power_factor_per_cm3": {"300 K": 3e+20, "600 K": 4e+20, "900 K": 5e+20}, "seebeck_coefficient_at_that_power_factor_microvolt_per_K": {"300 K": -139, "600 K": -172, "900 K": -187}, "gap_of_these_bands_eV": 3.07}, "structure": {"cell": {"a": 7.913, "b": 4.233, "c": 10.558}, "sites": [["Pb", "4c", 0.1803, 0.25, 0.0794], ["O", "4c", 0.3858, 0.25, 0.4656], ["H", "4c", 0.3145, 0.25, 0.3911], ["I", "4c", 0.4483, 0.25, 0.819]], "relaxed_in": "r²SCAN", "starting_structure": "a calculated one from the Materials Project"}, "ground_state": {"method": "r²SCAN", "program": "dft", "energy_above_hull_meV_per_atom": 0, "magnetic_order": "none"}, "notes_on_the_results": {"notes": ["The bands are r²SCAN's, corrected by a fit to HSE06's own levels at 38 k-points. Near the edges the fit misses a point that is left out of it by about 2 meV, on average.", "The bands have a gap of 3.07 eV, against a gap of 2.63 eV in r²SCAN with spin–orbit coupling.", "Within 0.3 eV of their bottom, the conduction bands have minima at a point near k = (0.31, 0.3, 0) (4 valleys) and at a point near k = (0.31, 0, 0) (2 valleys, 0.05 eV higher). Here k is in the reciprocal axes of the conventional cell. Valleys with a barrier of under 15 meV between them count as one. Where two bands cross, the interpolation can make the crossing look like a valley.", "The sums count the calculated bands' states within 1.2 eV of the band edges, with BoltzTraP2's limit on the Fermi function's argument (fd._FD_XMAX) set to 60. For the second set, our script finds the mean squared velocity at each energy in bins of 0.005 meV, on up to eight randomly shifted k-meshes.", "BoltzTraP2 interpolated the bands from 603 k-points that symmetry leaves distinct, and misses further points near the edges by about 1 meV. The crystal's lattice planes lie up to 10.6 Å apart, so each k-point near a band edge was put on a line of 12 across the zone, at right angles to those planes. As a check, the sums were repeated with lines of half as many, and with a Fourier series that is smoother from one line to the next, each time with other random shifts. That changes the given tables of Seebeck coefficients and conductivities by 2% or less, with a coefficient's size taken as at least 86 μV/K and at most 500."]}, "run_times": {"this_property": ["r²SCAN+SOC single point with band energies, 8 runs (16 atoms, 36 k-points): from 9 s (bands at 4 k-points) to 44 s (bands at 90 k-points) on 16 vCPUs, summing to 3.3 min.", "Gaussian-process model of a hybrid's correction to the bands, 3 runs: 2 to 3 s each on 4 vCPUs (Intel Xeon), summing to 7 s.", "HSE06+SOC single point with band energies, 3 runs (16 atoms, 18 k-points, light settings): from 51 s (bands at 12 k-points) to 2.5 min (bands at 9 k-points) on 32 vCPUs, summing to 4.4 min.", "r²SCAN+SOC single point with band energies, 4 runs (16 atoms, 36 k-points, bands at 81 k-points): 78 to 89 s each on 16 vCPUs (Intel Xeon), summing to 5.5 min.", "BoltzTraP2, band interpolation and Boltzmann transport, 3 runs (16 atoms, 12 bands): from 13 s to 16 s (both of those: 603 irreducible k-points) on 4 vCPUs (AMD EPYC), summing to 43 s.", "BoltzTraP2, band interpolation and search for valleys (16 atoms, 12 bands, 285 irreducible k-points): 3 s on 4 vCPUs (AMD EPYC).", "Together these used 4.7 vCPU-hours."]}}